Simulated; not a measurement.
{"formula": "Li2RhAl", "space_group": "F-43m", "property": "surface energy and work function", "of": {"face": "(1 0 0)", "termination": "half a plane of LiAl, with LiRh at 1.49 Å beneath it as cut"}, "method": {"name": "r²SCAN on a slab", "program": "dft", "known_error": "In our r²SCAN tests, work functions were 0.2 eV too low on average and up to 0.7 (37 faces of 16 crystals), and five elements' mean surface energies within 21% of measurement; compounds' are untested."}, "notes": ["The surface stress is rough: in our test on one face of a metal, it went from 0.8 to 1.9 N/m with the mesh and the thickness.", "The cut leaves half of one plane on each side, and a face that ends in a whole plane can have very different values.", "The cut breaks 33.8 Li–Al (2.58 to 2.98 Å), 22.5 Li–Rh (2.58 to 2.98 Å), 11.3 Li–Li (2.58 Å) and 11.3 Rh–Al (2.58 Å) bonds per nm², for the two new faces together.", "The slab is bare and stoichiometric. A learned potential (PET-OMat) chose its cut and starting positions, from which r²SCAN relaxed it. A reconstruction may have been missed, and no other thickness was tried."], "values": {"surface_energy_J_per_m2": 1.42, "work_function_eV": 3.31, "tensile_surface_stress_averaged_over_directions_N_per_m": 0.8, "outer_atoms_move_out_from_slab_middle_A": {"Al": -0.35, "Li": 0.2}}, "structure": {"cell": {"a": 5.959}, "sites": [["Li", "4a", 0, 0, 0], ["Li", "4c", 0.25, 0.25, 0.25], ["Rh", "4b", 0.5, 0.5, 0.5], ["Al", "4d", 0.75, 0.75, 0.75]], "relaxed_in": "r²SCAN", "starting_structure": "a measured one from the Crystallography Open Database", "slab": {"atoms": 40, "thickness_A": 14.9, "surface_cell": {"a": 5.96, "b": 5.96, "gamma": 90.0}}}, "ground_state": {"method": "r²SCAN", "program": "dft", "energy_above_hull_meV_per_atom": 99, "magnetic_order": "none"}, "notes_on_the_results": {"notes": ["Another cut of this face gives 1.35 J/m², as the mean of its two sides."]}, "run_times": {"this_property": ["The learned potential PET-OMat, first guess at the structure, which DFT may not use (4 atoms): 8 s on 4 vCPUs (Intel Xeon).", "The learned potential PET-OMat, screening and relaxations of candidate slabs, 3 runs (at most 112 atoms): from 28 s (1 face) to 73 s (7 faces) on 16 vCPUs (Intel Xeon), summing to 2.2 min.", "r²SCAN relaxation in a fixed cell, 4 runs (cell with vacuum): from 11 s (20 atoms, 81 k-points, 4 steps) to 43 s (40 atoms, 49 k-points, 4 steps) on 16 vCPUs, summing to 93 s.", "r²SCAN single point, 4 runs (cell with vacuum): from 9 s (20 atoms, 169 k-points) to 37 s (40 atoms, 100 k-points) on 16 vCPUs (AMD EPYC), summing to 79 s.", "r²SCAN single point, 4 runs: from 37 s (4 atoms, 3,211 k-points) to 77 s (4 atoms, 4,030 k-points) on 4 vCPUs (Intel Xeon), summing to 3.8 min.", "Together these used 96 vCPU-minutes.", "These runs were for 4 cuts of its faces together."]}}